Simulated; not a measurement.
{"series": "Guests put into the same voids of amorphous Pd₈₀Si₂₀, in which only the guest changes", "guest": "Pd", "host": "amorphous Pd₈₀Si₂₀", "what": "One extra Pd atom, put in turn into each cell's roomiest void and the roomiest that lies 4.5 Å or more from that, and the lowest way that was found out of the place in which it comes to rest. That can be the site of a host atom, which it has pushed away. These are single hops, often uphill or with neighbours moving too, and not a path across the film.", "method": "Plane-wave PAW DFT in our DFT code, in neutral cells at the host's own lattice, with a Gaussian smearing of 0.1 eV and no vibrational terms. r²SCAN relaxed the atoms to about 0.025 eV/Å, and ran climbing-image elastic bands to 0.06, at the one k-point (¼, ¼, ¼) and without the program's default test that a top has only one unstable direction. Its energies are single points with a search for lower electronic states, on a shifted 2×2×2 mesh, with a smooth cutoff centred on 510 eV, and are extrapolated to no smearing. PBEsol and RPBE have the same structures, scaled to the host's volume in that functional, with no relaxation or search of their own, so a very low barrier can come out negative. They start from r²SCAN's state, or for a foreign guest from V to Ni afresh, with a moment on it.", "search": "The learned potential PET-MAD-S 1.6 let the guest fall, up to six times, to any lower state that it found within 2 Å or behind a barrier under 0.3 eV. It then pulled it in up to 16 directions until it rested in a well 2 Å or more away, and relaxed up to six of those paths. r²SCAN ran up to four of the lowest. From r²SCAN's start, another learned potential then made bands to up to 32 points around the guest, and r²SCAN ran up to three of the lowest. Where r²SCAN met a lower start, both searches proposed again from there, for up to six rounds in all. r²SCAN's lowest band from the last start that moves the guest 1.8 Å or more is given, with any that ends in a well preferred. In 1 of the voids a like guest's result pointed to a much lower path or site, so its path, or its whole structure with this guest in its place, was tried too, with more rounds from any lower start. ", "definitions": "The solution energy is the cell's with the guest, less the host's and that of an atom of the guest's element. Where the host relaxed to a lower state once the guest was taken out, that state is the reference (host_settled_by_eV). The barrier is the path's top over its start, and the top over the element is the sum of those two. Any settling of the glass along the path counts in its top and end. An element's reference is its crystal, relaxed in each functional: face-centred cubic Pd (μB an atom: 0.4 in r²SCAN, 0.2 in PBEsol, 0.4 in RPBE, though the real metal is no magnet). A rate is (kT/h) exp(−barrier/kT), with that prefactor assumed, for a guest that is already at the start. It ignores the hop back, and so is no rate of diffusion. Neighbours lie within 0.45 Å of the sum of the two covalent radii. Charges and volumes are Bader's, and are null where the program warned of unstable basins at or beside the guest, and for Be, whose charges proved erratic. Moments are Hirshfeld's, and in a host that is otherwise no magnet a small one on the cell alone may be an artefact. atoms_near lists those within 3.6 Å of the guest, by their x, y and z from it in Å. band is at the one k-point, and gives each image's distance of the guest from its start in Å, and its energy in eV. Of the other bands, an unfinished one was usually stopped as too high, so its top is no saddle, and one to no well ends under 0.05 eV below its top. band's_warnings are the program's own codes. estimated_change_at_a_relaxed_volume_eV comes from the pressures and the bulk modulus, and isn't included in any value.", "lab_check": "This missed its check. In 16 scored cases in Pd–Cu–Si and Fe–Ni–B glasses, the main method's mean barrier was on average 58% from the measured activation energy of diffusion (as tabulated by Faupel et al., Rev. Mod. Phys., 2003), and too low in all, where our mark was 25%. So these single hops' barriers and rates shouldn't be taken for those of long-range diffusion. Changes between guests in one glass were off by a mean of 0.84 eV, or 95% of their measured size, and 29 of the 45 over 0.3 eV had the right sign. No solution energy was checked.", "known_errors": "Sites differ, so in nitrides and carbides a case's mean solution energy has a standard error of about 0.24 eV (34% of its typical size), and its mean barrier one of 0.23 eV (18%). In other hosts those are 0.16 eV (26%) and 0.18 eV (16%). A missed path leaves a barrier too high, and a missed site leaves a solution energy too high and usually its barrier too low. A settling of the glass that no run exposed counts as binding, and leaves a solution energy too low. The later rounds of the search lowered the first round's top by over 0.1 eV in 161 of 791 voids. In 5% of hops the motion across the top is chiefly the host's, so the barrier of the guest's own step may differ. In 15 cases, a search twice as hard from another seed moved 90 solution energies by a mean of 0.24 eV (31% of their mean size): 22 down and 14 up by over 0.1 eV, and at worst by 2.0. It moved 88 barriers by a mean of 0.29 eV (22% of their mean size): 22 down and 24 up by over 0.1 eV, and at worst by 2.5. It moved those 15 cases' mean barriers by a mean of 0.16 eV (12% of their mean size). Going from the one k-point to the mesh moved 1309 barriers of voids and vacancies by a mean of 0.05 eV (5% of their mean size), and a 3×3×3 mesh then moved 16 voids' barriers by a mean of 0.02 eV (1% of their mean size). VASP's r²SCAN, on the same structures, differed from 23 barriers by a mean of 0.005 eV (0.5% of their mean size). The test of a top's order left 13 voids' barriers unchanged, 12 of them in metallic glasses. Three more, in trial cells of nitrides, gave no comparison, as the repeat found a lower start. No larger cell was tried.", "the_host": {"cells": "3 periodic cells with no surface, chosen from four or five for a low energy and no strong Bragg peak, though so small a cell can be partly ordered or demixed. Learned potentials quenched them from the melt (NEP89, under 1 GPa, at about 2 and 8 K/ps). The learned PET-MAD-S 1.6 annealed each briefly and kept whichever of 490 or more local disturbances, swaps of unlike atoms among them, lowered it, and r²SCAN relaxed it to about zero stress. Such a glass can still settle further, and a deposited film can be more porous, less pure or crystalline.", "atoms_in_a_cell": {"Pd": 80, "Si": 20}, "in_r²SCAN_without_spin": {"density_g_cm3": 10.2, "one_cell's_rough_bulk_modulus_GPa": 170, "states_at_the_Fermi_level_per_eV_and_atom": 0.42, "mean_Bader_charges_e": {"Pd": -0.27, "Si": 1.08}}}, "over_the_voids": {"solution_energy_eV": {"count": 6, "mean": {"r²SCAN": 0.32, "PBEsol": 0.23, "RPBE": 0.29}, "r²SCAN's_range": [-0.01, 0.85], "r²SCAN's_standard_error": 0.15, "methods'_agreement_beyond_0.05_eV": {"on_each_member's_sign": {"agree": 4, "disagree": 0, "too_close_to_tell": 2}, "on_each_pair's_order": {"agree": 14, "disagree": 0, "too_close_to_tell": 1}}}, "barrier_eV": {"count": 6, "mean": {"r²SCAN": 1.04, "PBEsol": 1.15, "RPBE": 0.96}, "r²SCAN's_range": [1.42], "r²SCAN's_standard_error": 0.11, "methods'_agreement_beyond_0.05_eV": {"on_each_member's_sign": {"agree": 6, "disagree": 0}, "on_each_pair's_order": {"agree": 12, "disagree": 0, "too_close_to_tell": 3}}}, "top_over_the_element_eV": {"count": 6, "mean": {"r²SCAN": 1.37, "PBEsol": 1.38, "RPBE": 1.25}, "r²SCAN's_range": [0.94, 1.7], "r²SCAN's_standard_error": 0.13, "methods'_agreement_beyond_0.05_eV": {"on_each_member's_sign": {"agree": 6, "disagree": 0}, "on_each_pair's_order": {"agree": 14, "disagree": 1}}}}, "voids": [{"cell": 1, "took_the_site_of_a_host_atom": "Pd", "solution_energy_eV": {"r²SCAN": -0.01, "PBEsol": -0.06, "RPBE": -0.01}, "barrier_eV": {"PBEsol": 1.17}, "top_over_the_element_eV": {"PBEsol": 1.11, "RPBE": 0.96}, "end_over_start_eV": {"PBEsol": 0.79, "RPBE": 0.56}, "log10_of_the_hop's_rate_per_s": {"100 °C": {"r²SCAN": -2.0, "PBEsol": -2.9, "RPBE": -0.2, "spread": 2.7}, "400 °C": {"r²SCAN": 4.9, "PBEsol": 4.4, "RPBE": 5.9, "spread": 1.5}}, "in_r²SCAN": {"start's_distance_from_the_void_Å": 2.3, "at_the_start": {"neighbours": {"Pd": {"count": 10, "shortest_Å": 2.61, "mean_Å": 2.85}, "Si": {"count": 1, "shortest_Å": 2.31, "mean_Å": 2.31}}, "charge_e": -0.32, "volume_Å³": 16.8, "moment_μB": 0.0}, "host_atoms_displaced_over_1_Å_at_the_start": {"Pd": 3, "Si": 1}, "rise_in_the_cell's_pressure_on_insertion_GPa": 1.65, "estimated_change_at_a_relaxed_volume_eV": {"solution_energy": -0.08, "barrier": -0.06}, "at_the_top": {"neighbours": {"Pd": {"count": 8, "shortest_Å": 2.56, "mean_Å": 2.7}, "Si": {"count": 1, "shortest_Å": 2.32, "mean_Å": 2.32}}, "charge_e": -0.31, "volume_Å³": 16.0, "moment_μB": 0.0, "atoms_near": "Si 2.03 -0.50 -1.00; Pd 0.54 1.51 -1.99; Pd -2.36 -1.00 0.25; Pd -0.33 -0.68 2.54; Pd 0.28 2.01 1.73; Pd 1.13 -2.42 0.53; Pd 2.39 0.19 1.38; Pd -2.04 1.85 0.46; Pd 0.28 -1.16 -2.57; Si -2.78 0.63 -1.42; Pd 2.18 2.58 -0.11; Pd -1.07 -3.15 -1.32"}, "moving_most_across_the_top": "Pd, 2.7 Å from the guest", "at_the_end": {"neighbours": {"Pd": {"count": 8, "shortest_Å": 2.64, "mean_Å": 2.85}, "Si": {"count": 2, "shortest_Å": 2.49, "mean_Å": 2.52}}, "charge_e": -0.17, "volume_Å³": 16.6, "moment_μB": 0.0}, "jump_Å": 2.3, "neighbours_left_behind": 5, "other_atoms_that_moved_over_1_Å": ["Pd 2.3", "Pd 2.0", "Pd 1.3"], "band": [[0.0, 0.0], [0.1, 0.1], [0.4, 0.39], [0.8, 0.74], [1.1, 1.1], [1.4], [1.6, 1.26], [1.9, 1.08], [2.1, 0.99], [2.1, 0.98], [2.3, 0.93]], "other_bands'_tops_eV": ["1.38", "1.38", "2.21", "1.53 (unfinished)", "1.82 (unfinished)", "1.93 (unfinished)"], "moved_with_spin": false, "rise_in_the_cell's_pressure_from_start_to_top_GPa": 0.53}}, {"cell": 1, "solution_energy_eV": {"r²SCAN": -0.01, "PBEsol": -0.07, "RPBE": -0.01}, "barrier_eV": {"r²SCAN": 1.29, "PBEsol": 1.23, "RPBE": 1.25}, "top_over_the_element_eV": {"r²SCAN": 1.29, "PBEsol": 1.16, "RPBE": 1.24}, "end_over_start_eV": {"r²SCAN": 0.58, "PBEsol": 0.59, "RPBE": 0.54}, "log10_of_the_hop's_rate_per_s": {"100 °C": {"r²SCAN": -4.6, "PBEsol": -3.7, "RPBE": -3.9, "spread": 0.9}, "400 °C": {"r²SCAN": 3.5, "PBEsol": 3.9, "RPBE": 3.8, "spread": 0.4}}, "in_r²SCAN": {"start's_distance_from_the_void_Å": 0.8, "at_the_start": {"neighbours": {"Pd": {"count": 9, "shortest_Å": 2.62, "mean_Å": 2.76}, "Si": {"count": 2, "shortest_Å": 2.34, "mean_Å": 2.46}}, "charge_e": -0.3, "volume_Å³": 15.6, "moment_μB": 0.0, "atoms_near": "Si -2.12 -0.01 0.97; Si 1.46 -1.00 1.89; Pd 0.72 -2.51 0.26; Pd 1.59 1.30 1.74; Pd 1.57 2.02 -0.91; Pd -1.60 2.20 0.17; Pd -1.20 0.69 -2.41; Pd 1.01 -0.94 -2.42; Pd -1.72 -1.80 -1.26; Pd -0.91 -1.42 2.30; Pd 2.82 -0.57 -0.38; Si -0.40 2.76 -1.93"}, "host_atoms_displaced_over_1_Å_at_the_start": {"Pd": 1, "Si": 1}, "rise_in_the_cell's_pressure_on_insertion_GPa": 1.64, "estimated_change_at_a_relaxed_volume_eV": {"solution_energy": -0.08, "barrier": -0.02}, "at_the_top": {"neighbours": {"Pd": {"count": 7, "shortest_Å": 2.53, "mean_Å": 2.71}, "Si": {"count": 2, "shortest_Å": 2.22, "mean_Å": 2.35}}, "charge_e": -0.48, "volume_Å³": 16.3, "moment_μB": 0.0, "atoms_near": "Si 0.09 -0.53 -2.16; Si 1.79 -1.52 0.81; Pd -0.71 -2.26 0.90; Pd 2.43 0.87 0.12; Pd -2.20 1.04 1.05; Pd -1.11 1.68 -1.77; Pd 0.24 2.42 1.22; Pd 0.57 -0.33 2.73; Pd 1.06 -2.51 -1.21; Pd 1.66 1.35 -2.48; Si -1.01 1.38 3.11; Si -1.75 3.12 0.07"}, "moving_most_across_the_top": "the guest", "at_the_end": {"neighbours": {"Pd": {"count": 8, "shortest_Å": 2.54, "mean_Å": 2.74}, "Si": {"count": 1, "shortest_Å": 2.38, "mean_Å": 2.38}}, "charge_e": -0.21, "volume_Å³": 15.8, "moment_μB": 0.0}, "jump_Å": 2.28, "neighbours_left_behind": 7, "other_atoms_that_moved_over_1_Å": ["Si 2.3", "Pd 1.1"], "band": [[0.0, 0.0], [0.2, 0.1], [0.7, 0.53], [1.2, 0.62], [1.6, 0.86], [1.6, 1.02], [1.6, 1.17], [1.6, 1.26], [1.8, 1.07], [2.0, 0.78], [2.3, 0.61]], "other_bands'_tops_eV": ["1.31", "1.92", "2.11", "1.74 (unfinished)", "1.94 (unfinished)"], "moved_with_spin": false, "rise_in_the_cell's_pressure_from_start_to_top_GPa": 0.17}}, {"cell": 2, "solution_energy_eV": {"r²SCAN": 0.11, "PBEsol": 0.07, "RPBE": 0.1}, "barrier_eV": {"r²SCAN": 0.83, "PBEsol": 0.91, "RPBE": 0.76}, "top_over_the_element_eV": {"r²SCAN": 0.94, "PBEsol": 0.98, "RPBE": 0.86}, "end_over_start_eV": {"r²SCAN": 0.73, "PBEsol": 0.96, "RPBE": 0.65}, "log10_of_the_hop's_rate_per_s": {"100 °C": {"r²SCAN": 1.7, "PBEsol": 0.6, "RPBE": 2.7, "spread": 2.1}, "400 °C": {"r²SCAN": 6.9, "PBEsol": 6.3, "RPBE": 7.5, "spread": 1.2}}, "in_r²SCAN": {"start's_distance_from_the_void_Å": 0.5, "at_the_start": {"neighbours": {"Pd": {"count": 10, "shortest_Å": 2.65, "mean_Å": 2.79}, "Si": {"count": 2, "shortest_Å": 2.45, "mean_Å": 2.45}}, "charge_e": -0.27, "volume_Å³": 15.2, "moment_μB": 0.0}, "host_atoms_displaced_over_1_Å_at_the_start": {"Pd": 2, "Si": 2}, "rise_in_the_cell's_pressure_on_insertion_GPa": 1.66, "estimated_change_at_a_relaxed_volume_eV": {"solution_energy": -0.08, "barrier": -0.04}, "at_the_top": {"neighbours": {"Pd": {"count": 9, "shortest_Å": 2.64, "mean_Å": 2.8}, "Si": {"count": 2, "shortest_Å": 2.34, "mean_Å": 2.51}}, "charge_e": -0.25, "volume_Å³": 15.5, "moment_μB": 0.0, "atoms_near": "Si 0.10 -0.09 2.33; Pd 2.34 -0.18 1.20; Pd 0.21 -1.92 -1.82; Si 1.60 -2.16 0.05; Pd -1.50 0.23 -2.25; Pd -2.51 -0.92 0.52; Pd 0.15 2.26 -1.55; Pd 0.28 2.17 1.66; Pd -0.27 -2.33 1.64; Pd -2.09 2.01 -0.04; Si 0.86 0.31 -2.94; Pd 2.72 0.70 -1.52; Si -2.24 -2.01 -1.64; Pd -2.13 1.07 2.56"}, "moving_most_across_the_top": "Pd, 2.7 Å from the guest", "at_the_end": {"neighbours": {"Pd": {"count": 9, "shortest_Å": 2.67, "mean_Å": 2.81}, "Si": {"count": 3, "shortest_Å": 2.32, "mean_Å": 2.69}}, "charge_e": -0.24, "volume_Å³": 15.6, "moment_μB": 0.0}, "jump_Å": 2.57, "neighbours_left_behind": 6, "other_atoms_that_moved_over_1_Å": ["Pd 2.3", "Pd 1.4", "Pd 1.4", "Pd 1.3", "Pd 1.3", "Pd 1.3", "Pd 1.1"], "band": [[0.0, 0.0], [0.2, 0.09], [0.5, 0.3], [0.8, 0.46], [1.2, 0.62], [1.6, 0.84], [2.0, 0.9], [2.3, 0.86], [2.4, 0.79], [2.5, 0.74], [2.6, 0.66]], "other_bands'_tops_eV": ["0.97", "1.05", "1.01 (unfinished)", "1.40 (unfinished)", "1.50 (unfinished)"], "moved_with_spin": false, "rise_in_the_cell's_pressure_from_start_to_top_GPa": 0.36}}, {"cell": 2, "took_the_site_of_a_host_atom": "Pd", "solution_energy_eV": {"r²SCAN": 0.28, "PBEsol": 0.36, "RPBE": 0.23}, "barrier_eV": {"r²SCAN": 1.42, "PBEsol": 1.56, "RPBE": 1.29}, "top_over_the_element_eV": {"r²SCAN": 1.7, "PBEsol": 1.92, "RPBE": 1.52}, "end_over_start_eV": {"r²SCAN": 0.96, "PBEsol": 1.09, "RPBE": 0.84}, "log10_of_the_hop's_rate_per_s": {"100 °C": {"r²SCAN": -6.3, "PBEsol": -8.2, "RPBE": -4.6, "spread": 3.6}, "400 °C": {"r²SCAN": 2.5, "PBEsol": 1.5, "RPBE": 3.5, "spread": 2.0}}, "in_r²SCAN": {"start's_distance_from_the_void_Å": 1.8, "at_the_start": {"neighbours": {"Pd": {"count": 10, "shortest_Å": 2.67, "mean_Å": 2.86}, "Si": {"count": 1, "shortest_Å": 2.31, "mean_Å": 2.31}}, "charge_e": -0.28, "volume_Å³": 16.5, "moment_μB": 0.0, "atoms_near": "Si -0.97 -0.64 2.00; Pd 2.37 0.31 1.18; Pd -0.06 -2.02 -1.78; Pd -1.46 2.15 -1.06; Pd 0.35 0.71 -2.71; Pd -2.16 -0.35 -1.82; Pd -1.77 1.62 1.54; Pd 1.54 -2.42 0.25; Pd 0.79 2.70 0.80; Pd -1.89 -2.22 0.46; Pd 2.54 1.52 -1.18; Pd 2.39 -1.03 -1.91; Pd 1.18 -1.46 2.71; Pd 0.41 1.20 3.13"}, "host_atoms_displaced_over_1_Å_at_the_start": {"Pd": 3, "Si": 1}, "rise_in_the_cell's_pressure_on_insertion_GPa": 1.98, "estimated_change_at_a_relaxed_volume_eV": {"solution_energy": -0.11, "barrier": -0.13}, "at_the_top": {"neighbours": {"Pd": {"count": 8, "shortest_Å": 2.54, "mean_Å": 2.72}, "Si": {"count": 1, "shortest_Å": 2.25, "mean_Å": 2.25}}, "charge_e": -0.35, "volume_Å³": 16.5, "moment_μB": 0.0}, "moving_most_across_the_top": "the guest", "at_the_end": {"neighbours": {"Pd": {"count": 9, "shortest_Å": 2.53, "mean_Å": 2.74}, "Si": {"count": 2, "shortest_Å": 2.33, "mean_Å": 2.46}}, "charge_e": -0.29, "volume_Å³": 15.0, "moment_μB": 0.0}, "jump_Å": 2.63, "neighbours_left_behind": 5, "other_atoms_that_moved_over_1_Å": ["Pd 2.3", "Si 1.5", "Pd 1.1", "Pd 1.0"], "band": [[0.0, 0.0], [0.0, 0.12], [0.1, 0.13], [0.2, 0.25], [0.3, 0.37], [0.8, 0.78], [1.5, 1.24], [2.1, 1.41], [2.6, 1.29], [2.7, 1.0], [2.6, 1.06]], "band's_warnings": ["neb_end_point"], "other_bands'_tops_eV": ["1.54", "2.28", "2.43", "1.71 (unfinished)"], "proposed_paths_that_gave_no_band": 1, "moved_with_spin": false, "rise_in_the_cell's_pressure_from_start_to_top_GPa": 0.96}}, {"cell": 3, "took_the_site_of_a_host_atom": "Pd", "solution_energy_eV": {"r²SCAN": 0.85, "PBEsol": 0.59}, "barrier_eV": {"r²SCAN": 0.83, "PBEsol": 1.18, "RPBE": 0.8}, "top_over_the_element_eV": {"r²SCAN": 1.69, "PBEsol": 1.77, "RPBE": 1.58}, "end_over_start_eV": {"r²SCAN": 0.5, "PBEsol": 0.55, "RPBE": 0.45}, "log10_of_the_hop's_rate_per_s": {"100 °C": {"r²SCAN": 1.6, "PBEsol": -3.0, "RPBE": 2.1, "spread": 5.1}, "400 °C": {"r²SCAN": 6.9, "PBEsol": 4.3, "RPBE": 7.1, "spread": 2.8}}, "in_r²SCAN": {"start's_distance_from_the_void_Å": 1.7, "at_the_start": {"neighbours": {"Pd": {"count": 10, "shortest_Å": 2.67, "mean_Å": 2.85}, "Si": {"count": 2, "shortest_Å": 2.32, "mean_Å": 2.38}}, "charge_e": -0.37, "volume_Å³": 16.0, "moment_μB": 0.0, "atoms_near": "Si 0.19 1.54 1.72; Si 0.16 -1.46 -1.95; Pd -1.06 2.44 -0.22; Pd 1.37 -2.30 -0.07; Pd -1.27 0.36 -2.44; Pd -0.65 -1.23 2.44; Pd 1.92 -0.26 2.06; Pd -2.18 -1.61 -0.83; Pd -2.51 0.55 1.31; Pd 2.32 -0.19 -1.71; Pd 2.42 1.81 0.39; Pd 0.80 2.04 -2.18"}, "host_atoms_displaced_over_1_Å_at_the_start": {"Pd": 8, "Si": 4}, "rise_in_the_cell's_pressure_on_insertion_GPa": 1.49, "estimated_change_at_a_relaxed_volume_eV": {"solution_energy": -0.07, "barrier": -0.11}, "at_the_top": {"neighbours": {"Pd": {"count": 8, "shortest_Å": 2.67, "mean_Å": 2.83}, "Si": {"count": 2, "shortest_Å": 2.39, "mean_Å": 2.42}}, "charge_e": -0.33, "volume_Å³": 16.4, "moment_μB": 0.0}, "moving_most_across_the_top": "the guest", "at_the_end": {"neighbours": {"Pd": {"count": 9, "shortest_Å": 2.66, "mean_Å": 2.86}, "Si": {"count": 2, "shortest_Å": 2.38, "mean_Å": 2.58}}, "charge_e": -0.19, "volume_Å³": 16.2, "moment_μB": 0.0}, "jump_Å": 2.48, "neighbours_left_behind": 5, "other_atoms_that_moved_over_1_Å": ["Pd 2.2", "Pd 2.2", "Pd 1.9", "Pd 1.7", "Pd 1.5", "Si 1.3"], "band": [[0.0, 0.0], [0.1, 0.08], [0.2, 0.23], [0.4, 0.41], [0.8, 0.66], [1.0, 0.75], [1.2, 0.92], [1.5], [2.0, 0.78], [2.3, 0.74], [2.5, 0.72]], "other_bands'_tops_eV": ["1.20 (unfinished)", "1.27 (unfinished)", "1.44 (unfinished)", "1.54 (unfinished)", "1.60 (unfinished)"], "moved_with_spin": false, "rise_in_the_cell's_pressure_from_start_to_top_GPa": 0.99}}, {"cell": 3, "doubts": ["Some of these results are doubtful; see the notes after them."], "barrier_eV": {"PBEsol": 0.86, "RPBE": 0.68}, "end_over_start_eV": {"PBEsol": 0.67, "RPBE": 0.66}, "log10_of_the_hop's_rate_per_s": {"100 °C": {"r²SCAN": 2.5, "PBEsol": 1.3, "RPBE": 3.7, "spread": 2.4}, "400 °C": {"r²SCAN": 7.4, "PBEsol": 6.7, "RPBE": 8.1, "spread": 1.4}}, "in_r²SCAN": {"start's_distance_from_the_void_Å": 1.1, "at_the_start": {"neighbours": {"Pd": {"count": 7, "shortest_Å": 2.68, "mean_Å": 2.8}, "Si": {"count": 3, "shortest_Å": 2.39, "mean_Å": 2.54}}, "charge_e": -0.32, "volume_Å³": 16.2, "moment_μB": 0.0}, "host_atoms_displaced_over_1_Å_at_the_start": {"Pd": 5}, "rise_in_the_cell's_pressure_on_insertion_GPa": 1.44, "estimated_change_at_a_relaxed_volume_eV": {"solution_energy": -0.06, "barrier": -0.03}, "at_the_top": {"neighbours": {"Pd": {"count": 8, "shortest_Å": 2.66, "mean_Å": 2.82}, "Si": {"count": 2, "shortest_Å": 2.33, "mean_Å": 2.35}}, "charge_e": -0.34, "volume_Å³": 16.3, "moment_μB": 0.0}, "moving_most_across_the_top": "the guest", "at_the_end": {"neighbours": {"Pd": {"count": 9, "shortest_Å": 2.69, "mean_Å": 2.8}, "Si": {"count": 3, "shortest_Å": 2.36, "mean_Å": 2.52}}, "charge_e": -0.38, "volume_Å³": 15.4, "moment_μB": 0.0}, "jump_Å": 2.54, "neighbours_left_behind": 4, "other_atoms_that_moved_over_1_Å": ["Si 1.7", "Pd 1.4", "Pd 1.2", "Pd 1.1", "Pd 1.1", "Pd 1.0", "Pd 1.0"], "band": [[0.0, 0.0], [0.1, 0.04], [0.2, 0.13], [0.5, 0.12], [0.6, 0.22], [0.8, 0.58], [1.0, 0.7], [1.4, 0.79], [1.8, 0.72], [2.3, 0.65], [2.5, 0.63]], "other_bands'_tops_eV": ["1.19 (unfinished)", "1.39 (unfinished)", "2.47 (unfinished)", "2.48 (unfinished)", "2.70 (unfinished)"], "moved_with_spin": false, "rise_in_the_cell's_pressure_from_start_to_top_GPa": 0.33}, "notes_on_the_results": {"doubts": ["The end lies under 0.05 eV below the top, on the band or in the single points, so the guest may fall straight back."]}}], "run_times": ["a search for paths on the learned potential PET-MAD-S 1.6 (101 atoms): 2,977 s on 16 vCPUs (Intel Xeon).", "r²SCAN relaxations and elastic bands in our DFT code, for a guest in a void, 16 runs (101 atoms): 27 to 103 s each on one H100.", "searches for saddles and their ends with a learned potential, and not DFT, 7 runs (101 atoms): 43 to 105 s each on one shared H100.", "a search for paths on the learned potential PET-MAD-S 1.6, 2 runs (101 atoms): 1,062 to 2,191 s each on 4 vCPUs (AMD EPYC).", "searches for lower electronic states, and single points in r²SCAN, PBEsol and RPBE, in our DFT code, 7 runs (100 to 101 atoms): 33 to 85 s each on one H100.", "r²SCAN relaxation of an element's crystal in our DFT code (1 atoms): 9 s on 8 vCPUs (AMD EPYC).", "PBEsol relaxation of an element's crystal in our DFT code (1 atoms): 9 s on 8 vCPUs (AMD EPYC).", "RPBE relaxation of an element's crystal in our DFT code (1 atoms): 8 s on 8 vCPUs (AMD EPYC).", "searches for lower electronic states, and single points in r²SCAN, PBEsol and RPBE, in our DFT code, 2 runs (100 atoms): 31 to 34 s each on one H200."]}